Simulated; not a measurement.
{"formula": "CsMnAs", "space_group": "P4/nmm", "property": "band gap", "method": {"name": "HSE06, without phonons or spin–orbit coupling", "program": "dft", "known_error": "We have no test on such magnets, and in our tests on 44 magnetic insulators of 3d metals HSE06 missed the measured gap by 0.7 eV on average."}, "notes": ["Whether the gap is direct is judged in the zone of the magnetic cell, which is twice as large as the crystal's primitive cell and folds its bands.", "The remaining notes are on the crystal's structure and ground state.", "r²SCAN+rVV10 can choose the wrong magnetic order, or give one to a crystal that really has none."], "values": {"band_gap_eV": 1.63, "gap_type": "direct", "least_direct_gap_eV": 1.63}, "structure": {"origin_choice": 2, "cell": {"a": 4.388, "c": 8.78}, "sites": [["Cs", "2c", 0.25, 0.25, 0.3536], ["Mn", "2a", 0.75, 0.25, 0], ["As", "2c", 0.25, 0.25, 0.8412]], "relaxed_in": "r²SCAN+rVV10", "starting_structure": "a calculated one from the Materials Project"}, "ground_state": {"method": "r²SCAN+rVV10", "program": "dft", "energy_above_hull_meV_per_atom": 0, "band_gap_eV": 1.02, "magnetic_order": "antiferromagnetic"}, "run_times": {"this_property": ["HSE06 single point with band energies (12 atoms, 36 k-points, bands at 5 k-points, spin-polarised): 37 s on 16 vCPUs (AMD EPYC)."]}}